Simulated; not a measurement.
{"series": "Layers of PF3*, on the faces of conductors", "what_changes": "the face", "about": "These values are gathered from the members' own records, and the series may have further members that aren't given here. A pair of members is compared in the methods that have both. The methods disagree on it if two put it in opposite orders, each by more than any stated margin, and it's otherwise too close to tell if one is within that margin. Signs are counted likewise. A percentage is null where the mean size is within the margin. Agreement between methods doesn't show that they're right.", "quantities": [{"quantity": "the rise in the mean energy of a copy from a lone one to 3 a nm², with the layer's energy taken as linear between the calculated counts, in eV", "methods_and_checks": ["Plane-wave PAW DFT. rev-vdW-DF2 made the structures and vibrations, from starts that learned potentials proposed, and r²SCAN+rVV10, optB88-vdW and RPBE are single points on those structures. optB88-vdW is close kin to rev-vdW-DF2, so their agreement shows little. RPBE has no dispersion, so it binds large fragments too weakly, to the slab and to each other. A star marks what is adsorbed. Energies are electronic, with no zero-point energy unless they say so. PET-MAD ran with D3 dispersion. Each layer is the lowest that was found with every copy whole and touching the slab, and with no atom of the slab over about 1.8 Å from its site. It has to repeat with the cell, so an order that doesn't fit is missed. Copies may not come within bonding distance, of about 1.25 single bonds, except by metal, Si or B atoms, or as bare P. Nothing here tests a layer against breaking up, or against a compound of the film. Against the 7 densest layers seen in vacuum on Ru and Rh, the mean absolute error was 0.10 of a layer (17% of the mean size) in rev-vdW-DF2, 0.14 (23%) in r²SCAN+rVV10, 0.10 (17%) in optB88-vdW and 0.08 (14%) in RPBE. Ours end where one more molecule binds by under 30 kT, partly at assumed temperatures, and Cl's and Br's were 56% and 31% too dense in rev-vdW-DF2, though slow sticking may limit the measured ones. Against 2 measured falls of binding with coverage on Ru, the mean absolute error was 0.18 eV (41% of the mean size) in rev-vdW-DF2, 0.15 (34%) in r²SCAN+rVV10, 0.18 (40%) in optB88-vdW and 0.07 (16%) in RPBE. So rev-vdW-DF2 met our pass mark (20% in the layers, and 0.2 eV and 50% in the falls). No measured case was of a large ligand, or on Mo or a compound."], "members": [{"member": "Co(0001)", "note": "Its own record lists doubts.", "rev-vdW-DF2": -0.03, "r²SCAN+rVV10": -0.04, "optB88-vdW": -0.04, "RPBE": 0.05}, {"member": "CoAl(110)", "note": "Its own record lists doubts.", "rev-vdW-DF2": -0.01, "r²SCAN+rVV10": -0.02, "optB88-vdW": -0.03, "RPBE": 0.04}, {"member": "CoSi(100)", "rev-vdW-DF2": -0.01, "r²SCAN+rVV10": -0.04, "optB88-vdW": -0.03, "RPBE": 0.07}, {"member": "CoSi₂(110)", "rev-vdW-DF2": -0.03, "r²SCAN+rVV10": -0.05, "optB88-vdW": -0.04, "RPBE": 0.03}, {"member": "CoSi₂(111)", "rev-vdW-DF2": 0.16, "r²SCAN+rVV10": 0.13, "optB88-vdW": 0.15, "RPBE": 0.19}, {"member": "CsCl-type RuSi(110)", "rev-vdW-DF2": 0.01, "r²SCAN+rVV10": 0.03, "optB88-vdW": -0.01, "RPBE": 0.06}, {"member": "Ir(111)", "rev-vdW-DF2": -0.02, "r²SCAN+rVV10": -0.01, "optB88-vdW": -0.04, "RPBE": 0.02}, {"member": "IrAl(110)", "rev-vdW-DF2": 0.03, "r²SCAN+rVV10": 0.02, "optB88-vdW": 0.01, "RPBE": 0.06}, {"member": "IrSi(011)", "note": "Its own record lists doubts.", "rev-vdW-DF2": 0.05, "r²SCAN+rVV10": 0.07, "optB88-vdW": 0.01, "RPBE": 0.08}, {"member": "MnP-type RhSi(011)", "rev-vdW-DF2": 0.03, "r²SCAN+rVV10": 0.02, "optB88-vdW": 0.02, "RPBE": 0.08}, {"member": "Mo(110)", "rev-vdW-DF2": -0.02, "r²SCAN+rVV10": -0.06, "optB88-vdW": -0.03, "RPBE": 0.05}, {"member": "Mo₃Si(110)", "rev-vdW-DF2": 0.05, "r²SCAN+rVV10": 0.02, "optB88-vdW": 0.04, "RPBE": 0.1}, {"member": "Mo₅Si₃(110)", "rev-vdW-DF2": 0.01, "r²SCAN+rVV10": -0.01, "optB88-vdW": 0.0, "RPBE": 0.06}, {"member": "Ni(111)", "rev-vdW-DF2": -0.02, "r²SCAN+rVV10": -0.03, "optB88-vdW": -0.04, "RPBE": 0.05}, {"member": "NiAl(100)", "rev-vdW-DF2": 0.12, "r²SCAN+rVV10": 0.1, "optB88-vdW": 0.12, "RPBE": 0.16}, {"member": "NiAl(110)", "note": "Its own record lists doubts.", "rev-vdW-DF2": -0.01, "r²SCAN+rVV10": -0.02, "optB88-vdW": -0.02, "RPBE": 0.04}, {"member": "NiSi(010)", "note": "Its own record lists doubts.", "rev-vdW-DF2": -0.01, "r²SCAN+rVV10": -0.05, "optB88-vdW": -0.02, "RPBE": 0.07}, {"member": "NiSi(111)", "note": "Its own record lists doubts.", "rev-vdW-DF2": 0.05, "r²SCAN+rVV10": 0.08, "optB88-vdW": 0.03, "RPBE": 0.09}, {"member": "Ni₂Al₃(10-11)", "note": "Its own record lists doubts. ", "r²SCAN+rVV10": -0.91, "optB88-vdW": -1.08, "RPBE": -0.7}, {"member": "Pt(111)", "rev-vdW-DF2": 0.02, "r²SCAN+rVV10": 0.03, "optB88-vdW": 0.0, "RPBE": 0.05}, {"member": "PtSi(011)", "note": "Its own record lists doubts.", "rev-vdW-DF2": -0.02, "r²SCAN+rVV10": -0.07, "optB88-vdW": -0.02, "RPBE": -0.12}, {"member": "Rh(100)", "rev-vdW-DF2": -0.02, "r²SCAN+rVV10": -0.03, "optB88-vdW": -0.03, "RPBE": 0.03}, {"member": "Rh(111)", "rev-vdW-DF2": -0.03, "r²SCAN+rVV10": -0.04, "optB88-vdW": -0.05, "RPBE": 0.01}, {"member": "Rh(211)", "rev-vdW-DF2": 0.0, "r²SCAN+rVV10": -0.01, "optB88-vdW": -0.01, "RPBE": 0.06}, {"member": "RhAl(110)", "rev-vdW-DF2": -0.02, "r²SCAN+rVV10": -0.03, "optB88-vdW": -0.04, "RPBE": 0.02}, {"member": "Ru(0001)", "rev-vdW-DF2": -0.02, "r²SCAN+rVV10": -0.02, "optB88-vdW": -0.03, "RPBE": 0.04}, {"member": "RuAl(110)", "rev-vdW-DF2": -0.04, "r²SCAN+rVV10": -0.08, "optB88-vdW": -0.06, "RPBE": 0.02}, {"member": "tetragonal MoSi₂(110)", "rev-vdW-DF2": -0.04, "r²SCAN+rVV10": -0.07, "optB88-vdW": -0.05, "RPBE": 0.05}, {"member": "tetragonal MoSi₂(112)", "note": "Its own record lists doubts.", "rev-vdW-DF2": 0.04, "r²SCAN+rVV10": 0.02, "optB88-vdW": 0.01, "RPBE": -0.14}, {"member": "β-Mo₂N(001)", "note": "Its own record lists doubts.", "rev-vdW-DF2": 0.03, "r²SCAN+rVV10": 0.01, "optB88-vdW": -0.01, "RPBE": 0.13}, {"member": "δ-Ni₂Si(100)", "rev-vdW-DF2": 0.01, "r²SCAN+rVV10": -0.02, "optB88-vdW": 0.0, "RPBE": 0.11}]}]}